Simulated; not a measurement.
{"formula": "Sr2RuRhSi2", "space_group": "P-4m2", "property": "surface energy and work function", "of": {"face": "(0 0 1)", "termination": "Sr, with Si at 1.43 Å beneath it as cut"}, "method": {"name": "r²SCAN on a slab", "program": "dft", "known_error": "In our r²SCAN tests on four faces of Fe and Ni, work functions were 0.25 to 1.0 eV too low, and Fe's mean surface energy matched measurement; other magnets' are untested."}, "notes": ["The slab was started in the crystal's magnetic order, and no other was tried at the face.", "The surface stress is rough: in our test on one face of a metal, it went from 0.8 to 1.9 N/m with the mesh and the thickness.", "Layers, chains or molecules can stay where the learned potential left them, with forces under the limit, so the outer atoms' moves are unsure.", "The cut breaks no bond between nearest neighbours.", "The slab is bare and stoichiometric. A learned potential (PET-OMat) chose its cut and starting positions, from which r²SCAN relaxed it. A reconstruction may have been missed, and no other thickness was tried."], "caution": "Some of these results are doubtful; see the notes after them.", "structure": {"cell": {"a": 4.175, "c": 8.55}, "sites": [["Sr", "2g", 0, 0.5, 0.2993], ["Ru", "1a", 0, 0, 0], ["Rh", "1b", 0.5, 0.5, 0], ["Si", "2g", 0, 0.5, 0.8684]], "relaxed_in": "r²SCAN", "starting_structure": "a calculated one from the Open Quantum Materials Database", "slab": {"atoms": 12, "thickness_A": 17.1, "surface_cell": {"a": 4.17, "b": 4.17, "gamma": 90.0}}}, "values": {"surface_energy_J_per_m2": 0.28, "cleavage_energy_meV_per_A2": 34.3, "work_function_eV": 2.5, "tensile_surface_stress_averaged_over_directions_N_per_m": 0.3, "outer_atoms_move_out_from_slab_middle_A": {"Sr": 0.0}}, "ground_state": {"method": "r²SCAN", "program": "dft", "energy_above_hull_meV_per_atom": 0, "magnetic_order": "ferromagnetic"}, "notes_on_the_results": {"notes": ["Those differ slightly, which adds to the error of any difference between the runs, and can by itself fail a check.", "The remaining notes are on the crystal's structure and ground state.", "DFT often gives a metal weak moments that the real one lacks, so this one's may not be real."]}, "run_times": {"this_property": ["The learned potential PET-OMat, first guess at the structure, which DFT may not use (6 atoms): 7 s on 4 vCPUs (AMD EPYC).", "The learned potential PET-OMat, screening and relaxations of candidate slabs (at most 96 atoms, 12 faces): 3.2 min on 16 vCPUs (AMD EPYC).", "r²SCAN relaxation in a fixed cell (12 atoms, 81 k-points, spin-polarised, cell with vacuum, 5 steps): 32 s on 16 vCPUs (Intel Xeon).", "r²SCAN single point (12 atoms, 169 k-points, spin-polarised, cell with vacuum): 62 s on 16 vCPUs (Intel Xeon).", "r²SCAN single point (6 atoms, 1,352 k-points, spin-polarised): 41 s on 16 vCPUs (Intel Xeon).", "Together these used 88 vCPU-minutes."]}}